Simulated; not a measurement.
{"formula": "La4Zn2Ga", "space_group": "R-3m", "property": "relaxed structure and formation energy", "method": {"name": "r²SCAN", "program": "dft", "known_error": "On alloys and other crystals with few anions or none in our tests, it missed measured formation enthalpies by 0.05 eV per atom and volumes by 1.5% on average. Its competing phases and elements may have used any of our builds. Put on one zero, their energies agreed within 0.13 meV per atom in nine of ten, but about one magnetic run in fifty ended in another state."}, "notes": ["A learned potential took the relaxation's first steps, and DFT finished it. No distortion of lower symmetry was looked for, except any that an order of spins or orbitals brings, so the crystal may be unstable against one.", "The hull is built from a list of measured and predicted phases of these elements, in the same method. Most of those were relaxed by a learned potential and then loosely by DFT, which in a few left the potential's cell as it was.", "The states at the Fermi level are averaged over about 0.1 eV.", "A label such as La1 counts that element's sites, in the structure's order.", "The formation energy is relative to double hcp La, hcp Zn and α-Ga.", "Our list of phases has no other structure of this formula, so none was compared."], "structure": {"cell": {"a": 5.253, "c": 25.424}, "sites": [["La", "6c", 0, 0, 0.1281], ["La", "6c", 0, 0, 0.3801], ["Zn", "6c", 0, 0, 0.2525], ["Ga", "3a", 0, 0, 0]], "relaxed_in": "r²SCAN", "before_relaxation": {"source": "a calculated one from the Alexandria database", "space_group": "R-3m", "cell": {"a": 5.265, "c": 25.378}, "sites": [["La", "6c", 0, 0, 0.1284], ["La", "6c", 0, 0, 0.3804], ["Zn", "6c", 0, 0, 0.2529], ["Ga", "3a", 0, 0, 0]]}}, "values": {"formation_energy_eV_per_atom": -0.306, "energy_above_hull_meV_per_atom": 97, "cohesive_energy_eV_per_atom": 3.38, "band_gap_eV": 0.0, "states_at_fermi_level_per_eV_per_atom": 0.89, "unenhanced_sommerfeld_coefficient_mJ_per_K2_per_mol_of_atoms": 2.09, "density_g_per_cm3": 6.2, "volume_Å3_per_atom": 28.94, "magnetic_order": "none", "dimensions_of_bonding": 3, "is_polar": false, "nearest_neighbours_Å": {"La–Zn": 3.15, "La–Ga": 3.26}, "neighbours": {"La1": "4 Zn (1 at 3.16 and 3 at 3.26 Å), 1 Ga at 3.26 Å and 6 La (3 at 3.61 and 3 at 3.67 Å)", "La2": "4 Zn (3 at 3.15 and 1 at 3.24 Å), 3 Ga at 3.26 Å and 6 La (3 at 3.67 and 3 at 3.85 Å)", "Zn": "8 La at 3.15 to 3.26 Å", "Ga": "8 La at 3.26 Å"}, "shortest_distances_of_other_pairs_Å": {"Zn–Ga": 3.66}, "lowest_mixture_of_other_formulas": [{"formula": "LaZn", "space_group": "Pm-3m", "share_of_atoms": 0.476, "formation_energy_eV_per_atom": -0.329, "structure_is_from": "the Materials Project"}, {"formula": "La5Ga3", "space_group": "P4/ncc", "share_of_atoms": 0.381, "formation_energy_eV_per_atom": -0.557, "structure_is_from": "the Materials Project"}, {"formula": "La2Zn", "space_group": "I4/mmm", "share_of_atoms": 0.143, "formation_energy_eV_per_atom": -0.242, "structure_is_by_analogy": true}], "energy_above_that_mixture_meV_per_atom": 97}, "notes_on_the_results": {"notes": ["No lower state came from starting with parallel or opposed spins. The first, coarse run had moments, which died in the relaxation."]}, "run_times": {"relaxation_and_ground_state": ["The learned potential PET-MAD, first guess at the structure, which DFT may not use (7 atoms): 13 s on 4 vCPUs (AMD EPYC).", "r²SCAN single point, 15 runs: from 10 s (7 atoms, 196 k-points, light settings) to 44 s (14 atoms, 98 k-points, spin-polarised, light settings) on 4 vCPUs, summing to 6.1 min.", "r²SCAN single point, 2 runs (14 atoms, 100 k-points, spin-polarised, light settings): 15 to 19 s each on 16 vCPUs (AMD EPYC).", "r²SCAN relaxation, 2 runs (7 atoms, 196 k-points, spin-polarised, 6 steps): 13 to 19 s each on 16 vCPUs (AMD EPYC).", "r²SCAN single point with band energies (7 atoms, 256 k-points, bands at 150 k-points): 10 s on 16 vCPUs (AMD EPYC).", "Together these used 46 vCPU-minutes."]}}